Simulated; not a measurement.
{"formula": "Ti5S2", "space_group": "C2/c", "property": "optical response and colour of a metal", "method": {"name": "r²SCAN", "program": "dft", "known_error": "In our tests on 21 metals, its reflectance near 633 nm missed the measured one by 4 percentage points in the median, but by 19 to 28 in copper, TiN and AuAl₂, and in an earlier test by 38 in VN."}, "notes": ["The spectrum is that of independent particles, without local fields or spin–orbit coupling. The free electrons' damping isn't calculated, but taken as 0.1 eV. The transitions between bands are smeared by 0.1 eV, and their lifetimes, which would smooth peaks and dips, are left out.", "A reflectance is a flat surface's at normal incidence, and the colour is that of its mirror reflection in daylight. They and ε are means over polarisations. The film is free-standing and has that mean ε, and the sunlight is AM1.5G. The sphere is far smaller than the wavelength, and a value for a range is a mean over photon energy.", "The lowest plasmon is taken as the first energy at which ε₁ rises through zero with an ε₂ under 2, or under 5 if that zero is sharp. The strongest peak of energy loss can lie far higher. Over 8 eV ε₁ often grazes zero, so the plasmon can be many eV wide, and another zero could have counted. Its energy hasn't been tested against measurement."], "values": {"unscreened_plasma_energy_of_free_electrons_eV": 2.07, "least_unscreened_plasma_energy_over_polarisations_eV": 1.58, "polarisation_of_plasmon_and_onset": "in the direction in which the crystal conducts best", "lowest_plasmon_eV": 20.74, "interband_onset_eV": null, "reflectance_percent": {"450 nm": 52, "550 nm": 56, "633 nm": 56, "650 nm": 56}, "permittivity_at_633_nm": {"ε1": 0.1, "ε2": 24}, "interband_ε2": {"0.5 eV": 68, "0.75 eV": 53, "1 eV": 41, "1.25 eV": 33, "1.5 eV": 30, "2 eV": 24, "3 eV": 14, "5 eV": 6.7}, "colour_CIELAB": {"L*": 80, "a*": 0, "b*": 3, "C*": 3}, "sunlight_absorbed_by_an_opaque_piece_percent": 42, "daylight_through_a_10_nm_film_percent": 21, "width_of_hyperbolic_range_eV": 0.0, "absorption_of_a_small_sphere_in_water_um2_per_um3": {"400 to 700 nm": 15, "700 to 1350 nm": 4.5}, "mean_interband_ε2_from_800_to_2500_nm": 43}, "structure": {"cell": {"a": 12.721, "b": 5.626, "c": 6.013, "beta": 96.78}, "sites": [["Ti", "4e", 0, 0.0957, 0.25], ["Ti", "8f", 0.0938, 0.4077, 0.9316], ["Ti", "8f", 0.2173, 0.1177, 0.2873], ["S", "8f", 0.105, 0.2028, 0.5881]], "relaxed_in": "r²SCAN", "starting_structure": "a calculated one from the Alexandria database"}, "ground_state": {"method": "r²SCAN", "program": "dft", "energy_above_hull_meV_per_atom": 77, "magnetic_order": "none"}, "notes_on_the_results": {"notes": ["The free electrons' plasma energy is 2.07 eV (2.4 along c, 2.1 perpendicular to the bc plane and 1.6 along b). The plasmon is given for light polarised in the direction in which the crystal conducts best. That polarisation's ε₁ first rises through zero at 0.58 eV, but with an ε₂ of 50 that is too damped to count as a plasmon. The lowest zero that is sharp, or has little loss, is the plasmon at 20.74 eV.", "For light polarised in the direction in which the crystal conducts best, the ε₂ of the transitions between bands is already over 1 at 0.3 eV, the lowest energy that is looked at, so no onset is given. A clear window, in which it stays under 1 just above the plasmon, is looked for only where the plasmon lies under 5 eV.", "At 633 nm, by axis, ε is −1.3 + 27i at 13° from a, 0.41 + 22i along b and 1.2 + 23i at 19° from c. Depending on the polarisation, the reflectance runs from 55 to 59%, a contrast of 4 points.", "The absorption of a small sphere of it in water has no strong, clear peak between 0.5 and 5 eV, but rises to 76 μm² per μm³ by 5 eV. The sphere's plasmon needs ε₁ near −3.5 and a small ε₂.", "From 5.40 eV to 6.63 eV, ε₁ is negative for one polarisation and positive for another, and that is the widest of several such stretches. But to count as hyperbolic it has to be larger in size than ε₂ in both, and no such range is 0.05 eV wide. Within that stretch it comes nearest at 6.48 eV, where ε is −0.38 + 4.9i along b and 0.76 + 5.5i perpendicular to the bc plane."]}, "run_times": {"this_property": ["r²SCAN single point with independent-particle optics (14 atoms, 288 k-points, 115 empty bands): 33 min on 16 vCPUs (AMD EPYC)."]}}